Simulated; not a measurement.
{"film": "amorphous InGaZnO₄", "defect": "two H in an oxygen vacancy", "method": "Plane-wave PAW DFT in VASP 6.6.1, with the potentials In_d, Ga_d_GW, Zn, O and H, at 450 eV, in a periodic amorphous cell of about 72 metal atoms, made self-consistent at the one k-point (¼, ¼, ¼). Each run begins with a rough one in PBEsol, which in a charged cell gives a BRMIX warning, as it starts from neutral atoms. Every run is a single point at a structure that r²SCAN relaxed in our DFT code, in a cell that a learned potential had quenched. A defect's structure is a minimum from a search about one site. It needn't be the lowest there, nor its charge the stable one. The cell has one defect for about 100 O, and a uniform background cancels any charge. Its O are matched to the perfect film's by the least movement, which also names any vacant site, and a distance from the defect is from the nearest of that site and its H. r²SCAN and LAK are meta-GGAs, and HSE06 is a screened hybrid. A shift is a core electron's binding energy, as XPS sees it, less its element's mean in the perfect cell. An initial-state shift has no hole, and is that of the depth of r²SCAN's 1s level, for the metals too. A shift with the hole comes from the cost in total energy of taking an electron from one atom's O 1s, In 3d, Ga 2p or Zn 2p shell and out of the cell, while the valence electrons relax, without spin, and the atoms and the other core electrons are held. That cost less the 1s level's depth is set against its mean over eight O, or two atoms of that metal, drawn at random from the perfect cell, and the difference is added to the initial-state shift. A defect's cell is aligned with the perfect one on the levels of the half of the atoms that lie furthest from the defect. The atoms described are any hydroxyl's O, the nearest metal to any H on metal and, where electrons are trapped, the nearby metal or pair of metals whose spheres gain most s electrons in r²SCAN. Beside an H, those must also match the metals that hold the electrons in our DFT code. If that leaves no O or no metal, the most changed one is added, which is that within 4 Å whose 1s level the defect moves most, up or down. In, Ga and Zn count as bonded to O within 2.65, 2.35 and 2.5 Å, and to H within 2.45, 2.2 and 2.25, and H to O within 1.3.", "film's_making": "The film is modelled by 8 cubic, periodic and stoichiometric cells of 168 atoms, with no surface and no hydrogen of their own. A learned potential cooled each from a melt, at 10 K/ps from 1,900 to 700 K, at no pressure. r²SCAN relaxed the cells to zero pressure, though a cube keeps a shear stress of about 1 GPa, and aged them: it put a vacancy (neutral, and +2) or a proton at each O, or a hydride beside each metal atom, relaxed, undid that and relaxed again, and kept any form that was over 0.04 eV lower with no O–O or metal–metal bond. A wider search can still find lower ones. A sputtered or ALD film isn't made so, and its structure may differ.", "known_errors": "An initial-state shift can have the wrong sign beside a defect: in our first 450 or so defects, r²SCAN's hole added 0.4 to 1.0 eV at a hydroxyl, and took 0.3 to 1.0 eV from a metal with trapped electrons, 0.2 ± 0.1 from a hydride's metal and 0.1 ± 0.2 from an O beside a vacancy. Beside a charged defect that was alone, with no free carriers, the shifts would be roughly 0.2 eV higher for each positive charge and lower for each negative one, which can be 100% of them, and that isn't added. The few drawn atoms leave the zero of the shifts with a hole unsure by about 0.04 eV, or 8% of a shift of 0.5 eV. In five defects' cells, a cutoff of 600 eV or four k-points moved r²SCAN's shifts by at most 0.01 eV, or 2% of their mean size. Between gases, such shifts were within about 5% of those of PySCF with all electrons, though each metal had only two or three gases. No larger cell was tried, and no second code has repeated a film.", "lab_check": "Against hydroxyls' measured O 1s shifts in eight crystalline hydroxides and oxyhydroxides, r²SCAN's were 14% (0.16 eV) off on average, mostly too small, which passes our bar of 25%. LAK's and HSE06's were 12% off. In amorphous InGaZnO₄, ZnGa₂O₄ and ZnAl₂O₄, seven separations of O 1s from a metal's line, less the same in that metal's own oxide, were 92% (0.23 eV) off in r²SCAN, which misses that bar, though the sources themselves scatter by 0.1 to 0.3 eV. The shifts of metal–metal bonds in GaSe and InSe had the right sign and were 33% too small, but are too few for a test. No shift at a vacancy or a hydride was checked.", "series": "XPS shifts: pairs of H in oxygen vacancies in amorphous InGaZnO₄", "cell": {"name": "cell 2, site 148", "atoms_with_no_defect": "In24 Ga24 Zn24 O96", "side_Å": 12.93, "film's_density_g/cm³": 5.84}, "charge": "+2", "hydrogen_is": "one H on metal and a hydroxyl", "metals_about_the_vacant_site_in_the_perfect_film": "In2GaZn", "atoms_within_4_Å_of_the_defect_or_described_below,_by_their_numbers_in_this_cell,_xyz_in_Å": "the vacant site: -0.45 0.03 0.07; H 167: 0.00 0.00 0.00; H 168: 1.24 -0.81 3.98; O 106: 2.03 -1.11 4.53; O 115: -0.06 -0.21 3.29; Ga 24: 1.15 1.02 -0.68; In 13: -0.09 -1.56 -1.36; Zn 53: 0.93 1.42 3.00; Zn 64: -2.80 0.34 -0.65; O 112: 0.48 0.30 -2.42; O 93: 1.72 1.45 1.08; In 5: -1.39 -1.22 2.04; O 142: -0.47 -2.47 0.55; Ga 34: 3.72 -0.13 4.41; Zn 70: 2.58 -3.04 4.25; O 146: -1.96 -0.82 -1.99; In 16: 1.27 -1.29 -6.29; O 96: -0.64 -1.38 5.86; O 158: 2.74 1.46 3.90; O 78: -3.05 -0.43 1.02; Ga 28: -1.34 -0.04 4.82; O 120: 0.57 2.79 -0.92; O 135: -2.19 2.10 -1.47; O 131: 1.98 -2.28 -0.77; O 129: 2.87 0.41 -1.39; Zn 55: -1.33 0.90 -2.91; O 134: 1.71 -3.30 6.04; O 154: 4.45 -2.08 4.02; O 149: 2.05 -3.89 2.52; O 94: 1.21 0.72 -5.62; O 148: -1.11 1.71 5.26; Ga 30: 3.46 -1.17 -0.62; Zn 56: 1.39 -3.37 0.72; O 145: 4.19 -0.21 6.18; Ga 33: -1.25 3.65 -0.95; O 81: -0.54 -4.24 4.22; O 85: 3.86 -0.74 1.07", "about_this_form": ["The perfect film here is a lower form of the cell, to which the search for this defect led, though the drawn atoms are the first form's."], "atoms": [{"line": "O 1s of atom 106", "is": "a hydroxyl's O", "neighbours_(and_how_many_O_each_metal_has)": "Ga at 1.95 Å (5 O), Zn at 2.03 Å (5 O), In at 2.26 Å (5 O); H at 1.009 Å", "from_the_defect_Å": 1.01, "in_the_perfect_film": "Ga at 1.86 Å (5 O), Zn at 1.87 Å (4 O), In at 2.09 Å (5 O)", "moved_from_there_Å": 0.29, "initial-state_shift_in_r²SCAN_eV": 0.67, "of_which_the_change_from_the_perfect_film_eV": 1.4, "shift_with_the_hole_eV": {"r²SCAN": 1.37, "LAK": 1.46, "HSE06": 1.37}}, {"line": "Ga 2p of atom 24", "is": "the nearest metal to an H on metal", "neighbours": "O at 1.88, 1.90, 1.96 and 2.00 Å; H at 1.68 Å; nearest metal In at 2.95 Å", "from_the_defect_Å": 1.68, "in_the_perfect_film": "O at 1.88, 1.89, 1.90, 2.00 and 2.05 Å; nearest metal In at 2.95 Å", "moved_from_there_Å": 0.14, "initial-state_shift_in_r²SCAN_eV": 0.33, "of_which_the_change_from_the_perfect_film_eV": 0.31, "shift_with_the_hole_eV": {"r²SCAN": 0.1, "LAK": 0.13, "HSE06": 0.1}}], "other_atoms_within_4_Å": {"columns": "the atom (and its neighbours), its distance from the defect in Å, its initial-state shift in r²SCAN, and the change in that from the perfect film, in eV", "rows": ["O 115 (InGaZn) 1.59 0.20 0.53", "In 13 (5 O and 1 H, was 6 O) 2.07 0.27 0.35", "Zn 53 (4 O) 2.46 -0.11 0.23", "Zn 64 (4 O, was 5 O) 2.48 0.13 0.35", "O 112 (In2GaZn) 2.49 0.36 0.14", "O 93 (In2GaZn) 2.50 -0.17 0.12", "In 5 (5 O, was 6 O) 2.52 0.35 0.38", "O 142 (In3Zn) 2.54 0.39 0.28", "Ga 34 (5 O) 2.61 -0.01 0.44", "Zn 70 (5 O, was 4 O) 2.61 0.23 -0.24", "O 146 (InZn3) 2.70 0.26 0.31", "In 16 (5 O) 2.71 0.41 0.41", "O 96 (InGa2) 2.72 -0.25 0.04", "O 158 (InGaZn2) 2.73 -0.21 0.19", "O 78 (In2Zn2) 2.81 0.15 0.34", "Ga 28 (5 O, was 4 O) 2.82 -0.20 0.22", "O 120 (In2Ga2) 2.99 0.30 0.14", "O 135 (Ga2Zn2) 3.11 0.50 0.06", "O 131 (In2GaZn) 3.11 0.67 0.09", "O 129 (In2Ga2) 3.21 0.39 0.16", "Zn 55 (4 O) 3.23 0.11 0.05", "O 134 (In2Zn2) 3.26 0.15 0.22", "O 154 (InGa2Zn) 3.45 0.31 0.43", "O 149 (InGaZn2) 3.50 0.57 -0.17", "O 94 (In3) 3.67 -0.19 0.12", "O 148 (In2Ga) 3.68 -0.08 0.08", "Ga 30 (4 O) 3.71 0.06 0.10", "Zn 56 (4 O) 3.71 0.43 0.06", "O 145 (InGaZn) 3.73 -0.09 0.21", "Ga 33 (5 O) 3.85 0.05 0.02", "O 81 (In2Ga) 3.87 -0.05 -0.02", "O 85 (In2Ga) 3.92 -0.26 0.13"]}, "initial-state_shifts_in_r²SCAN_of_the_cell's_94_O_other_than_a_hydroxyl's": {"mean_change_from_the_perfect_film_of_the_20_within_4_Å_eV": 0.17, "greatest_eV": {"here": 0.84, "at_the_same_sites_in_the_perfect_film": 0.75}, "number_over_+0.8_eV": {"here": 1, "at_the_same_sites_in_the_perfect_film": 0}}, "rough_addition_to_the_shifts_beside_the_defect_if_it_were_alone,_with_no_background_or_free_carriers,_as_a_point_charge_in_the_film's_calculated_static_permittivity_eV": 0.41, "mean_seconds_for_one_hole_on_16_vCPUs,_with_the_last_two_starting_from_r²SCAN's_orbitals": {"the start in PBEsol": 322, "r²SCAN": 718, "LAK": 1058, "HSE06": 3545}, "run_times": ["r²SCAN ground state, with core levels and field gradients, in VASP, 2 runs (168 to 169 atoms): 492 to 843 s each on 16 vCPUs (AMD EPYC, Intel Xeon).", "single points with a core hole in r²SCAN, then LAK, then HSE06, in VASP, 2 runs (169 atoms): 3,702 to 7,586 s each on 16 vCPUs (AMD EPYC).", "LAK ground state, with core levels and field gradients, in VASP (169 atoms): 957 s on 16 vCPUs (Intel Xeon).", "HSE06 ground state, with core levels and field gradients, in VASP (169 atoms): 4,012 s on 16 vCPUs (AMD EPYC)."]}